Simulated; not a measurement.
{"formula": "Li2SrSnS4", "space_group": "I-42m", "property": "elastic stiffness", "method": {"name": "r²SCAN, from the stresses under strains of about 1% with the atoms relaxed, at 0 K", "program": "dft", "known_error": "In our tests of r²SCAN on semiconductors and insulators without moments, the bulk modulus was typically 6% from the measured one (167 crystals), and the shear modulus 4%, mostly too high (57)."}, "notes": ["The constants are the independent ones, in Voigt's notation, with x along a and y in the plane of a and b.", "The first three moduli are a polycrystal's, as Hill's means of Reuss's and Voigt's bounds, and they give the sound speeds and the Debye temperature. The hydrostatic bulk modulus is a single crystal's, in the limit of zero pressure. The minimum conductivity is Cahill's estimate of what vibrations alone would carry in the same solid fully disordered, at high temperature, and isn't the crystal's.", "An elastically stable crystal can still have unstable vibrations.", "The values leave out spin–orbit coupling.", "The remaining notes are on the crystal's structure and ground state.", "The gap in r²SCAN is typically 20 to 30% too narrow, by our tests."], "structure": {"cell": {"a": 6.693, "c": 8.011}, "sites": [["Li", "4d", 0, 0.5, 0.25], ["Sr", "2a", 0, 0, 0], ["Sn", "2b", 0, 0, 0.5], ["S", "8i", 0.2074, 0.2074, 0.3289]], "relaxed_in": "r²SCAN", "starting_structure": "a measured one from the Crystallography Open Database"}, "values": {"bulk_modulus_GPa": 41.4, "shear_modulus_GPa": 21.8, "young_modulus_GPa": 55.7, "poisson_ratio": 0.28, "elastically_stable": true, "elastic_constants_GPa": {"C11": 85.3, "C12": 26.9, "C13": 28.5, "C33": 47.8, "C44": 22.1, "C66": 23.5}, "density_g_per_cm3": 3.23, "hydrostatic_bulk_modulus_GPa": 39.8, "bulk_modulus_bounds_GPa": [39.8, 42.9], "shear_modulus_bounds_GPa": [21.2, 22.5], "universal_anisotropy_index": 0.4, "bulk_over_shear_modulus": 1.89, "young_moduli_along_x_y_z_GPa": [66.9, 66.9, 33.3], "linear_compressibilities_along_x_y_z_per_TPa": [5.16, 5.16, 14.8], "longitudinal_sound_speed_km_per_s": 4.67, "transverse_sound_speed_km_per_s": 2.6, "mean_sound_speed_km_per_s": 2.9, "debye_temperature_K": 306, "minimum_lattice_thermal_conductivity_W_per_m_K": 0.69}, "measured": ["Measured: density 3.296 g/cm³ (tetragonal, calculated from X-ray cell)."], "ground_state": {"method": "r²SCAN", "program": "dft", "energy_above_hull_meV_per_atom": 0, "magnetic_order": "none"}, "run_times": {"this_property": ["r²SCAN relaxation in a fixed cell for the elastic constants, 2 runs (8 atoms, 5×5×5 k-mesh): 13 s (4 steps) and 14 s (5 steps) on 16 vCPUs (AMD EPYC).", "r²SCAN relaxation in a fixed cell for the elastic constants, 3 runs (8 atoms, 5×5×5 k-mesh): from 11 s (2 steps) to 39 s (5 steps) on 4 vCPUs (AMD EPYC), summing to 88 s.", "Together these used 13 vCPU-minutes."]}}